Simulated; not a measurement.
{"formula": "Ga4Se3S", "space_group": "P6_3mc", "property": "point defect", "of": {"defect": "Se vacancy", "site": ["Se", "2a", 0, 0, 0.3597]}, "method": {"name": "DD-RSH-CAM supercell at one k-point, with the atoms held where r²SCAN+rVV10 left them after a search in PBEsol, and corrected for its size", "program": "VASP 6.6.1, with our DFT code for the band gap and the permittivities, and pydefect 0.10.1 for the correction", "known_error": "Seven anion vacancies' levels were 0.2 eV from measured ones on average."}, "notes": ["Charges from +2 to −2 were calculated, in a supercell of 144 atoms whose images lie 11.1 Å apart. There, at one mean-value k-point, away from Γ, VASP relaxed 16 defect structures with PBEsol, and then, with r²SCAN+rVV10, the best at each charge that the defect held. A relaxation stops, often at its first step in the second functional, once it is predicted to gain under 4 meV more in the first or 8 meV in the second, and that gain is counted. One that runs out of steps may have up to 50 meV left. The size correction (after Kumagai and Oba) uses a static permittivity taken as 5.9 to 10.2 by axis. In our DFT code's perturbation theory with r²SCAN a polar vibration is too near zero in frequency to fix the permittivity, and that vibration is taken as real and very soft. Of three sites it is on the one that is lowest at a charge of 0, by 0.00 and 0.01 eV in PBEsol. Its other charges were started only there, and on another site its levels may differ.", "The exact exchange is cut off at 9.4 Å, the radius of a sphere of the supercell's volume, but the nearest images lie only 11.1 Å apart. A bond's or an ion's electrons spread over an Å or two, so they partly exchange with their own copies, which lowers the valence band, and can put a level in DD-RSH-CAM too high in the gap by perhaps 0.2 eV.", "The remaining notes are on the crystal's structure and ground state.", "The gap in r²SCAN+rVV10 is typically 20 to 30% too narrow, by our tests."], "caution": "Some of these results are doubtful; see the notes after them.", "values": {"stable_charges": null, "transition_levels": null}, "structure": {"cell": {"a": 3.712, "c": 31.907}, "sites": [["Ga", "2a", 0, 0, 0], ["Ga", "2a", 0, 0, 0.0763], ["Ga", "2b", "1/3", "2/3", 0.2467], ["Ga", "2b", "1/3", "2/3", 0.3228], ["Se", "2a", 0, 0, 0.2098], ["Se", "2a", 0, 0, 0.3597], ["Se", "2b", "1/3", "2/3", 0.9632], ["S", "2b", "1/3", "2/3", 0.108]], "relaxed_in": "r²SCAN+rVV10", "starting_structure": "a calculated one, made by putting other elements into a structure from the Materials Project or the Crystallography Open Database and relaxing it with the learned potential PET-OMat"}, "ground_state": {"method": "r²SCAN+rVV10", "program": "our DFT code", "energy_above_hull_meV_per_atom": 8, "magnetic_order": "none"}, "notes_on_the_results": {"notes": ["VASP then ran DD-RSH-CAM on three of the defect's structures and on the perfect cell, with the atoms held. Those are the states that were stable in r²SCAN or might become so, and the hybrid hasn't tested any other charge. The valence-band top is the perfect cell's highest level, moved by r²SCAN's step from its k-point to the true top, and the gap of 2.3 eV is DD-RSH-CAM's by our DFT code. DD-RSH-CAM's share of exact exchange falls from 100% at short range to 15% at long range, which is the inverse of the crystal's electronic permittivity, and is half way between at 0.4 Å.", "Its levels in DD-RSH-CAM aren't settled, since the exact exchange reaches too far for a supercell of this shape.", "Counting from the valence-band top, the study from r²SCAN+rVV10's energies, in HSE06's gap of 2.0 eV, has (0/−1) at 1.25 eV; (−1/−2) at 1.47 eV. That puts (0/−1) 0.73 eV and (−1/−2) 0.51 eV below HSE06's conduction-band bottom.", "These further numbers aren't settled. By DD-RSH-CAM's own states, at 0, −1 and −2, (0/−1) lies 0.53 eV below the conduction-band bottom, and (−1/−2) lies 0.10 eV below the conduction-band bottom."]}, "run_times": {"this_property": ["Our DFT code, r²SCAN DFPT permittivity and Born charges with their ground state (16 atoms, 64 k-points, 200-point k-mesh for the density and further k-points of its own for the field's response): 1.8 min on 4 vCPUs (AMD EPYC 9R45).", "Our DFT code, RPA@r²SCAN dielectric matrix at one q-point with its ground state (16 atoms, 9 k-points, 1,588 empty bands, 150 eV screening cutoff): 6.1 min on 16 vCPUs (Intel Xeon).", "Our DFT code, DD-RSH-CAM single point (16 atoms, 36 k-points): 91 s on 16 vCPUs (Intel Xeon).", "Our DFT code, DD-RSH-CAM's screened stand-in single point with band energies (16 atoms, 36 k-points, bands at 1 k-point): 66 s on 16 vCPUs (AMD EPYC).", "Our DFT code, r²SCAN single point, 2 runs (16 atoms): 29 s (36 k-points) and 29 s (200 k-points) on 4 vCPUs (AMD EPYC).", "Our DFT code, r²SCAN single point with band energies, 4 runs (16 atoms): from 13 s (64 k-points, bands at 4 k-points) to 38 s (36 k-points, bands at 42 k-points) on 4 vCPUs, summing to 99 s.", "Our DFT code, HSE06 single point with band energies (16 atoms, 36 k-points, bands at 1 k-point): 1.7 min on 16 vCPUs (Intel Xeon).", "Our DFT code, r²SCAN DFPT Γ-point phonons, permittivity and Born charges with their ground state (16 atoms, 64 k-points, 200-point k-mesh for the density and further k-points of its own for the field's response): 5.1 min on 4 vCPUs (AMD EPYC 9R45).", "pydefect, finite-size charge corrections, 15 runs: 2 to 4 s each on 4 vCPUs, summing to 45 s.", "Its runs, timed or not, include those on the perfect crystal, and the semilocal search for the defect's structures."]}}